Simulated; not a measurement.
{"formula": "BaSr6Mg6", "space_group": "Immm", "property": "Bader charges", "method": {"name": "r²SCAN, with Bader's analysis of the density", "program": "our DFT code", "known_error": "In our tests on over 100 crystals, our DFT code's and VASP's mean charges of an element differed by 0.01 e in the median, and by about 0.3 e at most, in perchlorates, where our DFT code's match a calculation with all the electrons."}, "notes": ["Sites are numbered by element in the order of the structure's list, and are given only where an element's atoms differ by 0.05 e or more.", "A Bader charge is not an oxidation state: in a salt it's usually smaller, and in an alloy it also counts how the atoms share the space.", "Our own script averages the atoms' charges, and gives any maximum of the density on a bond between two like atoms of a non-metal or metalloid to those atoms.", "Electrons between the atoms, as in an electride, count as an atom's unless the density has a maximum there."], "structure": {"cell": {"a": 6.922, "b": 12.209, "c": 12.292}, "sites": [["Ba", "2a", 0, 0, 0], ["Sr", "4g", 0, 0.3449, 0], ["Sr", "4h", 0, 0.3188, 0.5], ["Sr", "4i", 0, 0, 0.3332], ["Mg", "4j", 0.5, 0, 0.2329], ["Mg", "8k", 0.25, 0.25, 0.25]], "relaxed_in": "r²SCAN", "starting_structure": "a calculated one from the Alexandria database"}, "values": {"mean_charges_e": {"Ba": 0.85, "Sr": 1.0, "Mg": -1.14}, "charges_of_unlike_sites_e": {"Sr1": 0.93, "Sr2": 0.98, "Sr3": 1.07}, "mean_basin_volumes_Å3": {"Ba": 41.6, "Sr": 29.7, "Mg": 50.0}}, "ground_state": {"method": "r²SCAN", "program": "our DFT code", "energy_above_hull_meV_per_atom": 90, "magnetic_order": "none"}, "run_times": {"this_property": ["Our DFT code, r²SCAN single point with Bader charges (13 atoms, 160 k-points): 16 s on 16 vCPUs (Intel Xeon)."]}}